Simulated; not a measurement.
{"formula": "BaTiSe3", "space_group": "Cc", "property": "spin–orbit splittings at the band edges", "method": {"name": "r²SCAN with spin–orbit coupling", "program": "dft", "known_error": "In our tests on 11 semiconductors with no atom heavier than tellurium, r²SCAN's split-off energies were typically 5% under the measured ones (in Carrier and Wei, arXiv:cond-mat/0403409), while its gaps are usually too narrow, and its spin splittings have had only one test against measurement (Sakano et al., arXiv:1205.3005)."}, "notes": ["The bands, and so the gap, were made self-consistent with spin–orbit coupling, with no atom moved.", "Coordinates of k are in the reciprocal axes of the conventional cell."], "caution": "Some of these results are doubtful; see the notes after them.", "values": {"r²SCAN_gap_without_the_coupling_eV": 0.23, "r²SCAN_gap_with_the_coupling_eV": 0.24, "valence_top_at": "Γ", "conduction_bottom_at": "near k = (0.03, 0.01, −0.02)", "valence_spin_splitting_meV": 0, "valence_spin_splitting_coefficient_α_eV_Å": 0.12, "conduction_spin_splitting_meV": 19, "conduction_spin_splitting_coefficient_α_eV_Å": 0.31}, "measured": ["Measured on BaTiSe3 (P31c): band gap 0.2 eV (lowest absorption edge in polarised infrared transmission)."], "structure": {"cell": {"a": 7.051, "b": 12.203, "c": 6.127, "beta": 97.67}, "sites": [["Ba", "4a", 0, 0.1719, 0], ["Ti", "4a", 0.0049, 0.4783, 0.7195], ["Se", "4a", 0.0009, 0.3235, 0.4831], ["Se", "4a", 0.2538, 0.0779, 0.4602], ["Se", "4a", 0.2575, 0.4218, 0.0374]], "relaxed_in": "r²SCAN+rVV10", "starting_structure": "a calculated one from the Open Quantum Materials Database"}, "ground_state": {"method": "r²SCAN+rVV10", "program": "dft", "energy_above_hull_meV_per_atom": 0, "magnetic_order": "none"}, "notes_on_the_results": {"notes": ["r²SCAN's gap with the coupling, 0.24 eV, is well under HSE06's with spin–orbit coupling, 0.61, which can make the spin splittings many times too large.", "Without the coupling, neither edge is a threefold level that lies clear of the other bands, so no split-off energy is given.", "Spins at the valence edge: the band's two branches lie within 1 meV of each other. Near Γ they part by 2αk, with a linear coefficient α of 0.12 eV Å along [0 1 0], under 0.05 along [3 0 −1], and next to nothing at right angles to both. The spins mix Rashba's pattern with Dresselhaus's. Their component along any one axis makes up at most 88% of their squared length, with each direction of k weighted by its splitting squared. Rashba's pattern makes up 33% of the spins' squared length, with the same weights.", "Spins at the conduction edge: the band's two branches lie 19 meV apart. The edge lies 0.033 Å⁻¹ from Γ, where time reversal makes them meet, and 5.7 meV lower than the band there. Near Γ they part by 2αk, with a linear coefficient α of 0.31 eV Å roughly along [3 0 −1], 0.19 along [0 1 0], and next to nothing at right angles to both. The spins circle round the point at right angles to k, in Rashba's pattern. Their component along any one axis makes up at most 71% of their squared length, with each direction of k weighted by its splitting squared. Rashba's pattern makes up 88% of the spins' squared length, with the same weights.", "The remaining notes are on the crystal's structure and ground state.", "In r²SCAN+rVV10, a gap as narrow as this crystal's is often half the real one, or less."]}, "run_times": {"this_property": ["r²SCAN single point, 2 runs (10 atoms): 20 s (36 k-points) and 46 s (135 k-points) on 4 vCPUs (Intel Xeon).", "r²SCAN single point with band energies (10 atoms, 96 k-points, bands at 156 k-points): 27 s on 16 vCPUs (Intel Xeon).", "r²SCAN single point with band energies (10 atoms, 96 k-points, bands at 5 k-points): 31 s on 4 vCPUs (Intel Xeon).", "r²SCAN+SOC single point with band energies (10 atoms, 64 k-points, with a search for the band edges over many further k-points): 97 s on 16 vCPUs (Intel Xeon).", "Together these used 40 vCPU-minutes."]}}